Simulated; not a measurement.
{"formula": "NaSbS2", "space_group": "C2/c", "property": "relaxed structure and ground state", "method": {"name": "RPBE", "program": "dft", "in_general": "The crystal is relaxed with density functional theory in a plane-wave PAW code, using RPBE, a GGA functional, with spin. DFT starts from a learned potential's guess (PET-MAD or PET-OMat) where that lies near the starting structure, and from the starting structure too where the guess goes far. A few collinear magnetic orders are tried wherever a moment survives, and the relaxation keeps the starting symmetry unless such an order lowers it. All this is at 0 K, for perfectly ordered crystals, without zero-point energy, spin–orbit coupling, a Hubbard U or long-range dispersion forces.", "caveats": ["It was published in P-1, but has C2/c within 0.1 Å."]}, "values": {"volume_Å3_per_atom": 27.05, "density_g_per_cm3": 3.21, "formation_energy_eV_per_atom": -0.659, "band_gap_eV": 1.35, "least_direct_gap_eV": 1.4, "magnetic_order": "none"}, "structure": {"cell": {"a": 8.466, "b": 8.809, "c": 6.998, "beta": 123.99}, "sites": [["Na", "4e", 0, 0.1344, 0.25], ["Sb", "4e", 0, 0.5908, 0.25], ["S", "8f", 0.2184, 0.4116, 0.2362]], "relaxed_in": "RPBE", "starting_structure": "a measured one from the Crystallography Open Database", "before_relaxation": {"space_group": "P-1", "cell": {"a": 5.825, "b": 5.828, "c": 6.833, "alpha": 113.46, "beta": 113.48, "gamma": 90.07}, "sites": [["Na", "2i", 0.1338, 0.3684, 0.2495], ["Sb", "2i", 0.3972, 0.1027, 0.75], ["S", "2i", 0.1907, 0.8681, 0.2594], ["S", "2i", 0.3681, 0.6909, 0.7601]]}}, "measured": ["Measured at an unlisted temperature, in space group P-1: a = 5.825 Å, b = 5.828 Å, c = 6.833 Å, α = 113.46°, β = 113.48° and γ = 90.07° (Zhurnal Strukturnoi Khimii 20, 148, 1979; COD 1530128). The relaxed volume is 12.9% larger. The relaxed crystal is more symmetric than the measured one: its cell's shape differs by strains of up to 2.6%, and its atoms are displaced by up to 0.10 Å."], "notes_on_the_results": {"notes": ["Relaxed NaSbS₂: space group C2/c, 8 atoms in the primitive cell, 27.05 Å³ per atom, 3.21 g/cm³", "The crystal began in space group P-1 with 8 atoms in the primitive cell, and ended within 0.03 Å of this higher symmetry.", "Neighbours: Na has 6 S (2 at 3.03, 2 at 3.05 and 2 at 3.10 Å) [NaS₆ octahedron, angles 76 to 100°]. Sb has 4 S (2 at 2.47 and 2 at 2.82 Å, the nearest two 101° apart) [SbS₄, with angles of 87, 92, 101 and 179°]. S has 2 Sb at 2.47 and 2.82 Å and 3 Na (1 at 3.03, 1 at 3.05 and 1 at 3.10 Å). The shortest Sb–Sb distance is 3.85 Å.", "Formation energy: −0.659 eV per atom, from bcc Na (space group Im-3m), rhombohedral Sb (space group R-3m) and orthorhombic S₈ (space group Fddd).", "Magnetism: no moments survive from a start with parallel spins.", "Band gap (RPBE): 1.35 eV, indirect, from the zone-boundary point k = (0, 1, 0) to a point near k = (0.98, 0, −0.67). The least direct gap is 1.40 eV, at the zone-boundary point k = (0, 1, 0). Here k is in the reciprocal axes of the conventional cell."]}, "run_times": {"this_calculation": ["RPBE single point (8 atoms, 4×4×4 k-mesh, spin-polarised): 13 s on 4 vCPUs (AMD EPYC).", "RPBE relaxation (8 atoms, 4×4×4 k-mesh, 11 steps): 20 s on 4 vCPUs (AMD EPYC).", "RPBE relaxation (8 atoms, 180 k-points, 8 steps): 41 s on 16 vCPUs (AMD EPYC).", "RPBE single point with band energies, 6 runs (8 atoms, 48 k-points): from 4 s (bands at 30 k-points) to 14 s (bands at 37 k-points) on 4 vCPUs, summing to 67 s.", "Together these used 18 vCPU-minutes."]}}